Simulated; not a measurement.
{"formula": "W6Fe7", "space_group": "R-3m", "property": "surface energy and work function", "of": {"face": "(1 0 -1 1)", "terminations": ["half a plane of W, with 2 Fe at 0.31 Å beneath it as cut", "half a plane of W, with W at 0.74 Å and Fe at 1.00 Å beneath it as cut"]}, "method": {"name": "r²SCAN on a slab", "program": "dft", "known_error": "In our r²SCAN tests on four faces of Fe and Ni, work functions were 0.25 to 1.0 eV too low, and Fe's mean surface energy matched measurement; other magnets' are untested."}, "notes": ["The slab was started in the crystal's magnetic order, and no other was tried at the face.", "The surface stress is rough: in our test on one face of a metal, it went from 0.8 to 1.9 N/m with the mesh and the thickness.", "The moments are sizes, for each element's outermost atoms, however deep those lie. Each is within a sphere whose radius is about 0.4 of its atom's shortest bond, so a change in that bond at the face changes the value by that alone.", "The cut leaves half of one plane on each side, and a face that ends in a whole plane can have very different values.", "The slab's two sides differ, so its energy and stress are their means, and any pair of numbers is in the order of the terminations.", "The slab is bare and stoichiometric. A learned potential (PET-OMat) chose its cut and starting positions, from which r²SCAN relaxed it, with its middle held. A reconstruction may have been missed, and no other thickness was tried.", "The values leave out spin–orbit coupling.", "The remaining notes are on the crystal's structure and ground state.", "r²SCAN puts the magnetic metals Cr, Fe and Co too low in energy beside many of their compounds, so one that has been made can seem unstable, most of all where that element is among its competing phases.", "r²SCAN can give a metal moments that are too large, or that the real one lacks, and can choose the wrong order."], "values": {"mean_surface_energy_J_per_m2": 3.18, "work_function_eV": [4.35, 4.64], "mean_tensile_surface_stress_averaged_over_directions_N_per_m": 2.0, "outer_atoms_move_out_from_slab_middle_A": [{"W": -0.36}, {"W": -0.3}], "moment_within_spheres_of_topmost_atoms_μB": [{"Fe": 2.79}, {"Fe": 2.85}], "their_moment_within_spheres_in_the_crystal_μB": [{"Fe": 2.25}, {"Fe": 2.25}]}, "structure": {"cell": {"a": 4.777, "c": 26.122}, "sites": [["W", "6c", 0, 0, 0.1679], ["W", "6c", 0, 0, 0.3487], ["W", "6c", 0, 0, 0.4521], ["Fe", "3a", 0, 0, 0], ["Fe", "18h", 0.1656, 0.8344, 0.7429]], "relaxed_in": "r²SCAN", "starting_structure": "a calculated one from the Materials Project", "slab": {"atoms": 78, "thickness_A": 12.3, "surface_cell": {"a": 4.78, "b": 17.63, "gamma": 90.0}}}, "ground_state": {"method": "r²SCAN", "program": "dft", "energy_above_hull_meV_per_atom": 129, "magnetic_order": "antiferromagnetic"}, "notes_on_the_results": {"notes": ["The cut breaks 38.0 W–Fe (2.63 to 2.87 Å), 17.8 W–W (2.76 to 3.04 Å) and 11.9 Fe–Fe (2.37 to 2.43 Å) bonds per nm², for the two new faces together.", "Another cut of this face gives 3.15 J/m², as the mean of its two sides.", "Another cut of this face gives 3.13 J/m²."]}, "run_times": {"this_property": ["The learned potential PET-OMat, first guess at the structure, which DFT may not use (26 atoms): 9 s on 4 vCPUs (Intel Xeon).", "The learned potential PET-OMat, screening and relaxations of candidate slabs, 3 runs (at most 96 atoms): from 67 s (1 face) to 3.5 min (6 faces) on 16 vCPUs, summing to 6.0 min.", "r²SCAN relaxation in a fixed cell (26 atoms, 64 k-points, spin-polarised, cell with vacuum, 6 steps): 2.5 min on 4 vCPUs (Intel Xeon 6975P-C).", "r²SCAN relaxation in a fixed cell (78 atoms, 24 k-points, spin-polarised, cell with vacuum, 6 steps): 12 s on one H100 GPU.", "r²SCAN relaxation in a fixed cell, 4 runs (78 atoms, spin-polarised, cell with vacuum): from 5.2 min (16 k-points, 6 steps) to 13 min (24 k-points, 6 steps) on 16 vCPUs, summing to 38 min.", "r²SCAN single point, 2 runs (26 atoms, spin-polarised): 3.0 min (144 k-points, cell with vacuum) and 3.9 min (576 k-points) on 4 vCPUs (Intel Xeon 6975P-C).", "r²SCAN single point, 5 runs (78 atoms, spin-polarised, cell with vacuum): from 3.5 min (36 k-points) to 16 min (48 k-points) on 16 vCPUs, summing to 48 min.", "r²SCAN single point, 2 runs (26 atoms, spin-polarised): 8 s (612 k-points) and 9 s (768 k-points) on one H100 GPU.", "Together these used 25 vCPU-hours and 29 s of an H100.", "These runs were for 6 cuts of its faces together."]}}